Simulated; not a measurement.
{"formula": "YPS4", "space_group": "C2/m", "property": "spin–orbit splittings at the band edges", "method": {"name": "r²SCAN with spin–orbit coupling", "program": "dft", "known_error": "In our tests on 11 semiconductors with no atom heavier than tellurium, r²SCAN's split-off energies were typically 5% under the measured ones (in Carrier and Wei, arXiv:cond-mat/0403409), while its gaps are usually too narrow, and its spin splittings have had only one test against measurement (Sakano et al., arXiv:1205.3005)."}, "notes": ["The bands, and so the gap, were made self-consistent with spin–orbit coupling, with no atom moved.", "The crystal has an inversion, which with time reversal keeps every level twofold, so no band's spins are split.", "Coordinates of k are in the reciprocal axes of the conventional cell.", "The remaining notes are on the crystal's structure and ground state.", "The gap in r²SCAN+rVV10 is typically 20 to 30% too narrow, by our tests."], "caution": "The crystal's structure or ground state is in some doubt; see the notes after the results.", "structure": {"cell": {"a": 11.349, "b": 8.407, "c": 6.253, "beta": 93.81}, "sites": [["Y", "4g", 0, 0.2449, 0], ["P", "4i", 0.1985, 0, 0.8123], ["S", "4i", 0.1537, 0, 0.1283], ["S", "4i", 0.3833, 0, 0.7935], ["S", "8j", 0.1357, 0.2001, 0.6688]], "relaxed_in": "r²SCAN+rVV10", "starting_structure": "a calculated one from the Open Quantum Materials Database"}, "values": {"r²SCAN_gap_without_the_coupling_eV": 1.96, "r²SCAN_gap_with_the_coupling_eV": 1.95, "valence_top_at": "near k = (0.18, 0, −0.28)", "conduction_bottom_at": "zone-boundary point k = (0, 0, 0.5)", "valence_spin_splitting_meV": 0, "valence_spin_splitting_coefficient_α_eV_Å": 0, "conduction_spin_splitting_meV": 0, "conduction_spin_splitting_coefficient_α_eV_Å": 0}, "ground_state": {"method": "r²SCAN+rVV10", "program": "dft", "energy_above_hull_meV_per_atom": 85, "magnetic_order": "none"}, "notes_on_the_results": {"notes": ["Without the coupling, neither edge is a threefold level that lies clear of the other bands, so no split-off energy is given.", "The remaining notes are on the crystal's structure and ground state.", "The crystal lies 85 meV per atom above another structure of this formula, a measured one (COD 1536859) in space group I4_1/acd."]}, "run_times": {"this_property": ["r²SCAN single point, 2 runs (12 atoms): 6 s (30 k-points) and 11 s (144 k-points) on 4 vCPUs (AMD EPYC).", "r²SCAN single point with band energies (12 atoms, 30 k-points, bands at 77 k-points): 9 s on 16 vCPUs (AMD EPYC).", "r²SCAN single point with band energies, 2 runs (12 atoms, 30 k-points): 12 s (bands at 50 k-points) and 13 s (bands at 45 k-points) on 4 vCPUs (AMD EPYC).", "r²SCAN+SOC single point with band energies (12 atoms, 30 k-points, with a search for the band edges over many further k-points): 11 s on 16 vCPUs (AMD EPYC).", "Together these used 8.1 vCPU-minutes."]}}